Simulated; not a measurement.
{"property": "migration barrier of a dopant or an impurity", "host": "BeO", "host_structure": "wurtzite", "guest": "Ru", "defect": "interstitial Ru", "charge": 1, "unpaired_electrons": 1, "choice_of_charge": "A rough first look in r²SCAN tried the charges +4, +3, +2 and +1. This one was taken as the lowest of those over part of the gap. It needn't be the stable one at a given Fermi level.", "definition": "The highest point of the lowest path that was found on which the guest can travel without end in at least one direction, counted from the defect's lowest form (a form is a relaxed local minimum), at a fixed charge and spin. As for diffusion in equilibrium, the path needn't pass through that form, though a guest that starts there has to get out of it first. The guest may take a host atom's site while that atom stays beside it (within 3.3 Å for the lowest form, unless the path has a lower one, and about 4.6 Å on the way, or 0.3 Å more in the larger cell). It leaves out the energy to form the defect, and any trapping at others.", "method": "Plane-wave PAW DFT in our DFT code, on the host's r²SCAN lattice, with the supercell fixed and all atoms free. Forms were relaxed from many starts and joined by climbing-image elastic bands, in r²SCAN at 420 eV, in 144 sites with one mean-value k-point. The search then went on from its low forms and hops in 432 sites with the Γ point. In all it took 112 relaxations and 105 bands in r²SCAN. r²SCAN's barrier is from single points on the deciding structures, at 520 eV with one mean-value k-point. HSE06's adds to each of those the change from r²SCAN to HSE06 in the 144-site cell, where both relaxed the forms and the bands. HSE06 had no search of its own. The number of unpaired electrons was held, and a path on which it changes could be lower. A charged cell has a uniform background, and no correction, which would nearly cancel in a barrier. There is no zero-point, thermal, spin–orbit or added dispersion term.", "known_errors": "Against measured barriers of interstitials, r²SCAN missed 13 in covalent semiconductors, mostly silicon, by 0.11 eV on average (at worst 0.75 too low); 5 of H, Li and He in TiO₂, SnO₂ and In₂O₃ by 0.42 eV on average (at worst 1.15 too low); and 10 loosely measured ones, most in nitrides, by 0.43 eV on average (at worst 1.15 too low). HSE06 did about as well. None was of a halogen or in HfO₂, ZrO₂ or Al₂O₃, and a measured barrier can include trapping or be along a harder direction. The search can miss a lower form or path. A second one, with other random starts and twice the effort, moved 3 of 97 barriers by over 0.1 eV. VASP, on the same structures, came within 0.02 eV of 18 r²SCAN barriers of closed-shell defects in hosts with a gap, on average, and 0.11 at worst.", "migration_barrier_eV": {"r2SCAN": 1.18, "HSE06": 1.25}, "r2SCAN_barrier_is_for_travel": "within the (0 0 1) plane", "directions": {"about": "These are r²SCAN's as relaxed, and those by extent count from form A. Directions and planes are in the conventional cell, and stand for their equivalents, which together may span more dimensions than one path does. All but the lowest had a lighter search, and so are upper bounds.", "r2SCAN_barriers_by_extent_of_travel_eV": {"within the (0 0 1) plane": 1.18, "in all three dimensions": 1.45}}, "path": {"about": "Structures and energies here are r²SCAN's as relaxed, before the final single points, and energies count from form A. A letter stands for all of a form's copies by symmetry, and a hop may be taken either way. Up to five of the lowest forms are listed, with those on the path. Other atoms than those named may lie well off their sites.", "forms": {"A": {"r2SCAN_energy_eV": 0.0, "is": "Ru between the sites. Nearest to the guest are 6 O at 2.05 to 2.31 Å, 3 Be at 2.10 to 2.11 Å and at least 3 Be at 2.40 to 2.42 Å."}, "B": {"r2SCAN_energy_eV": 0.06, "is": "Ru between the sites. Nearest to the guest are 6 O at 2.03 to 2.24 Å, 3 Be at 2.05 to 2.12 Å and at least 3 Be at 2.37 to 2.50 Å."}, "C": {"r2SCAN_energy_eV": 0.12, "is": "Ru between the sites. Nearest to the guest are 5 O at 2.04 to 2.13 Å, 3 Be at 2.08 to 2.11 Å, 1 O at 2.34 Å and 2 Be at 2.40 Å."}, "D": {"r2SCAN_energy_eV": 0.17, "is": "Ru between the sites. Nearest to the guest are 6 O at 2.01 to 2.23 Å, 3 Be at 2.05 to 2.08 Å and 2 Be at 2.32 to 2.43 Å."}, "E": {"r2SCAN_energy_eV": 0.18, "is": "Ru between the sites. Nearest to the guest are 6 O at 2.02 to 2.28 Å, 3 Be at 2.06 to 2.12 Å and 2 Be at 2.38 to 2.40 Å."}, "F": {"r2SCAN_energy_eV": 0.68, "is": "Ru 0.8 Å from a site of Be, with a displaced Be atom 2.0 Å from it. Nearest to the guest are 2 O at 1.93 to 1.98 Å, 4 Be at 1.98 to 2.37 Å and 3 O at 2.34 to 2.40 Å."}}, "hops": [{"hop": 1, "between": ["B", "A"], "largest_moves": "Be by 0.9 Å", "r2SCAN_energies_along_it_eV": [0.06, 0.09, 0.18, 0.09, 0.0]}, {"hop": 2, "between": ["C", "B"], "largest_moves": "Be by 1.0 Å", "r2SCAN_energies_along_it_eV": [0.12, 0.2, 0.28, 0.16, 0.06]}, {"hop": 3, "between": ["C", "D"], "largest_moves": "Be by 0.5 Å", "r2SCAN_energies_along_it_eV": [0.12, 0.22, 0.18, 0.21, 0.17]}, {"hop": 4, "between": ["D", "F"], "largest_moves": "Ru by 1.2 Å", "r2SCAN_energies_along_it_eV": [0.17, 0.35, 1.01, 1.18, 0.68], "is_the_highest": true, "its_moments_or_occupations_change_on_the_way": true}], "a_sequence_of_hops_that_repeats": [1, 2, 3, 4, 4, 3, 2, 1], "at_the_highest_saddle": "Nearest to the guest are 2 O at 1.91 to 1.92 Å, 1 Be at 1.94 Å, 1 O at 2.16 Å and 2 Be at 2.20 to 2.27 Å."}, "r2SCAN_as_relaxed_by_sites_in_the_supercell_eV": {"144": 1.17, "432": 1.18, "144, for the larger cell's form and saddle": 1.17}, "structures": {"about": "The cells are the host's r²SCAN ones. The atoms are those within 4.5 Å of the guest, in Å from it, as r²SCAN relaxed them. The saddle needn't lie beside the lowest form.", "space_group": "P6_3mc (186)", "conventional_cell_ang": [[2.69, 0.0, 0.0], [-1.345, 2.33, 0.0], [0.0, 0.0, 4.37]], "supercell_ang": [[0.0, 13.979, 0.0], [-12.106, 6.99, 0.0], [0.0, 0.0, 17.479]], "lowest_form": ["Ru 0.00 0.00 0.00", "O 1.35 -0.76 1.35", "O 0.01 1.54 1.35", "Be -1.41 -0.81 -1.33", "O -1.38 0.86 -1.34", "O 0.05 -1.63 -1.34", "Be 0.11 1.67 -1.29", "Be 1.50 -0.74 -1.29", "O -1.38 -0.80 1.46", "O 1.56 0.90 -1.44", "Be -1.38 0.79 1.80", "Be -0.01 -1.59 1.80", "Be 1.42 0.82 1.77", "Be -2.69 1.59 -0.59", "Be 0.04 -3.12 -0.59", "O -2.65 1.56 1.06", "O 0.02 -3.08 1.06", "Be 2.79 1.61 -0.62", "O 2.71 1.56 1.04", "O -2.72 -1.57 -1.22", "Be -1.37 0.85 -2.98", "Be 0.06 -1.61 -2.98", "O 0.05 3.19 -1.22", "O 2.79 -1.55 -1.22", "Be 1.49 0.86 -3.03", "Be 0.03 3.12 1.62", "Be 2.71 -1.54 1.62", "Be -2.70 -1.56 1.67", "O -1.33 -0.77 -3.31", "O 0.04 1.61 -3.35", "O 1.42 -0.77 -3.35", "O 1.40 0.81 3.38", "O -1.35 0.81 3.40", "O 0.03 -1.58 3.40", "Be -4.02 -0.76 -0.59", "Be -2.67 -3.11 -0.59", "Be -1.35 -0.78 3.83", "Be 0.03 1.59 3.84", "Be 1.39 -0.77 3.84", "Be -1.32 3.91 -0.60", "Be 2.73 -3.10 -0.60", "Be 1.40 3.92 -0.60", "Be 4.10 -0.75 -0.60", "O -4.02 -0.77 1.05", "O -2.67 -3.10 1.05", "O -1.31 3.89 1.04", "O 2.72 -3.08 1.04", "O -4.00 0.79 -1.15", "O -1.31 -3.86 -1.15", "O 1.37 3.89 1.04", "O 4.06 -0.76 1.04", "O -2.66 3.13 -1.15", "O 1.38 -3.87 -1.15", "Be -2.77 -1.60 -2.88", "O 2.75 3.15 -1.16", "O 4.10 0.80 -1.16", "Be 0.04 3.25 -2.89", "Be 2.83 -1.59 -2.89", "Be -4.01 0.78 1.60", "Be -1.32 -3.86 1.60", "Be -2.66 3.12 1.59", "Be 1.37 -3.86 1.59", "Be 2.72 3.12 1.59", "Be 4.06 0.79 1.59"], "highest_saddle": ["Ru 0.00 0.00 0.00", "O -0.22 -0.83 1.71", "O -0.22 1.40 -1.30", "Be -0.44 -1.14 -1.51", "O 1.10 -1.52 -1.06", "Be -0.18 0.94 1.98", "Be 1.19 1.86 -0.50", "O 1.15 1.73 1.27", "O -1.49 1.58 1.14", "Be -1.63 1.77 -0.57", "Be 2.47 -0.65 -0.43", "Be 1.18 -1.54 1.89", "O -1.83 -1.68 -1.22", "O 2.44 0.92 -1.01", "O 2.46 -0.69 1.23", "Be -1.62 -1.54 1.83", "Be -0.25 1.03 -2.80", "Be -2.94 -0.70 -0.50", "Be 2.48 0.89 1.77", "O -0.28 -0.71 -3.08", "O -2.90 -0.71 1.17", "O -2.92 0.88 -1.05", "Be 1.10 -3.06 -0.43", "Be 1.21 -1.50 -2.76", "O 1.12 -3.03 1.21", "Be -2.90 0.83 1.71", "Be -1.66 -3.10 -0.47", "O -1.60 -3.04 1.18", "O -0.22 0.91 3.52", "O 1.16 3.35 -1.01", "Be 2.46 0.90 -2.68", "Be -1.86 -1.60 -2.84", "O -1.64 3.31 -1.02", "O 1.14 1.69 -3.27", "Be 1.13 3.26 1.76", "O -0.26 -3.79 -1.01", "Be -1.56 3.22 1.72", "O 1.18 -1.50 3.51", "Be -0.23 -0.72 3.95", "O -1.64 1.68 -3.27", "Be -0.24 4.04 -0.47", "O 2.46 -0.66 -3.20", "Be -2.96 0.89 -2.70", "O -1.63 -1.50 3.48", "O 3.78 -1.44 -0.99", "O -0.23 3.99 1.18", "Be -0.24 -3.80 1.74", "Be 3.81 1.67 -0.46", "O 2.46 0.87 3.41", "O 3.80 1.66 1.19", "Be 1.12 3.25 -2.68", "Be 3.82 -1.46 1.75", "Be 1.14 1.68 3.98", "O -3.02 -0.66 -3.26"]}, "warnings_in_any_run_including_those_set_aside": {"cutoff_below_recommended": "The cutoff of 420 eV is below the recommended 500 eV.", "changed_orbitals": "An atom's p, d or f electrons moved to other orbitals or atoms between two SCF runs.", "changed_spin": "The magnetic moment of an atom or the cell changed by 0.3 Bohr magnetons between two SCF runs.", "lost_moment": "An atom or the cell lost its initial magnetic moment.", "neb_electronic_states": "The barrier may be based on energies from two different electronic states.", "neb_end_point": "The first end point has a residual force of 0.187 eV/Å, so the barrier from this end point is underestimated.", "barrier_in_doubt": "Irregular forces or failed SCFs left it unclear whether the highest-energy image is a first-order saddle point."}, "run_times": ["a first look at one charge, with several r²SCAN relaxations side by side, in our DFT code (145 atoms): 378 s on 16 vCPUs (AMD EPYC).", "a stretch of the search, which is many r²SCAN relaxations and elastic bands, in our DFT code, 8 runs (145 to 433 atoms): 2,415 to 6,897 s each on 16 vCPUs (AMD EPYC).", "r²SCAN single point, in our DFT code, 2 runs (145 atoms): 21 to 22 s each on 16 vCPUs (AMD EPYC).", "r²SCAN single point, at the higher cutoff and on the finer mesh, in our DFT code, 4 runs (433 atoms): 169 to 243 s each on 16 vCPUs (AMD EPYC).", "relaxations in r²SCAN and then in HSE06, in our DFT code, 3 runs (145 atoms): 197 to 213 s each on 16 vCPUs (AMD EPYC).", "elastic bands in r²SCAN and then in HSE06, with their ends' relaxations, in our DFT code (145 atoms): 2,713 s on 16 vCPUs (AMD EPYC).", "HSE06 single point, in our DFT code (145 atoms): 175 s on 16 vCPUs (AMD EPYC)."]}